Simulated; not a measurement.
{"formula": "Ta2N3", "space_group": "Pnma", "property": "Bader charges", "method": {"name": "r²SCAN, with Bader's analysis of the density", "program": "our DFT code", "known_error": "In our tests on over 100 crystals, our DFT code's and VASP's mean charges of an element differed by 0.01 e in the median, and by about 0.3 e at most, in perchlorates, where our DFT code's match a calculation with all the electrons."}, "notes": ["Sites are numbered by element in the order of the structure's list, and are given only where an element's atoms differ by 0.05 e or more.", "A Bader charge is not an oxidation state: in a salt it's usually smaller, and in an alloy it also counts how the atoms share the space.", "Our own script averages the atoms' charges, and gives any maximum of the density on a bond between two like atoms of a non-metal or metalloid to those atoms.", "Electrons between the atoms, as in an electride, count as an atom's unless the density has a maximum there.", "The values leave out spin–orbit coupling."], "structure": {"cell": {"a": 8.19, "b": 2.981, "c": 8.148}, "sites": [["Ta", "4c", 0.021, 0.25, 0.1869], ["Ta", "4c", 0.1939, 0.25, 0.5051], ["N", "4c", 0.121, 0.25, 0.9515], ["N", "4c", 0.2803, 0.25, 0.1998], ["N", "4c", 0.4535, 0.25, 0.8747]], "relaxed_in": "r²SCAN", "starting_structure": "a calculated one from the Materials Cloud three-dimensional crystals database, as copied in the data set Massive Atomic Diversity"}, "values": {"mean_charges_e": {"Ta": 2.42, "N": -1.61}, "charges_of_unlike_sites_e": {"Ta1": 2.37, "Ta2": 2.47, "N1": -1.63, "N2": -1.56, "N3": -1.65}, "mean_basin_volumes_Å3": {"Ta": 9.6, "N": 10.1}}, "ground_state": {"method": "r²SCAN", "program": "our DFT code", "energy_above_hull_meV_per_atom": 55, "magnetic_order": "none"}, "run_times": {"this_property": ["Our DFT code, r²SCAN single point with Bader charges (20 atoms, 450 k-points): 28 s on 16 vCPUs (AMD EPYC)."]}}